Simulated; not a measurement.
{"formula": "MgPdIn5", "space_group": "P4/mmm", "property": "relaxed structure and formation energy", "method": {"name": "r²SCAN", "program": "dft", "known_error": "On alloys and other crystals with few anions or none in our tests, it missed measured formation enthalpies by 0.05 eV per atom and volumes by 1.5% on average. Its competing phases and elements may have used any of our builds. Put on one zero, their energies agreed within 0.13 meV per atom in nine of ten, but about one magnetic run in fifty ended in another state."}, "notes": ["A learned potential took the relaxation's first steps, and DFT finished it. No distortion of lower symmetry was looked for, except any that an order of spins or orbitals brings, so the crystal may be unstable against one.", "The hull is built from a list of measured and predicted phases of these elements, in the same method. Most of those were relaxed by a learned potential and then loosely by DFT, which in a few left the potential's cell as it was.", "In our tests the cohesive energies of 22 transition metals missed by 0.4 eV per atom on average, and a compound carries its elements' errors in proportion.", "The states at the Fermi level are averaged over about 0.1 eV.", "A label such as In1 counts that element's sites, in the structure's order.", "The formation energy is relative to hcp Mg, fcc Pd (ferromagnetic in r²SCAN, unlike the real metal; the moments lower that metal by about 10 meV per Pd atom) and tetragonal In.", "Our list of phases has no other structure of this formula, so none was compared."], "structure": {"cell": {"a": 4.648, "c": 7.5}, "sites": [["Mg", "1a", 0, 0, 0], ["Pd", "1b", 0, 0, 0.5], ["In", "1c", 0.5, 0.5, 0], ["In", "4i", 0, 0.5, 0.2914]], "relaxed_in": "r²SCAN", "before_relaxation": {"source": "a guess, made by putting other elements into a known structure and scaling its cell", "space_group": "P4/mmm", "cell": {"a": 4.692, "c": 7.439}, "sites": [["Mg", "1a", 0, 0, 0], ["Pd", "1b", 0, 0, 0.5], ["In", "1c", 0.5, 0.5, 0], ["In", "4i", 0, 0.5, 0.2974]]}}, "values": {"formation_energy_eV_per_atom": -0.209, "energy_above_hull_meV_per_atom": 57, "cohesive_energy_eV_per_atom": 2.75, "band_gap_eV": 0.0, "states_at_fermi_level_per_eV_per_atom": 0.39, "unenhanced_sommerfeld_coefficient_mJ_per_K2_per_mol_of_atoms": 0.91, "density_g_per_cm3": 7.22, "volume_Å3_per_atom": 23.14, "magnetic_order": "none", "dimensions_of_bonding": 3, "is_polar": false, "nearest_neighbours_Å": {"Pd–In": 2.8, "In–In": 3.13, "Mg–In": 3.19}, "neighbours": {"Mg": "12 In (8 at 3.19 and 4 at 3.29 Å)", "Pd": "8 In at 2.80 Å [cube]", "In1": "8 In at 3.19 Å and 4 Mg at 3.29 Å [cuboctahedron]", "In2": "2 Pd at 2.80 Å (112° apart), 7 In (1 at 3.13, 2 at 3.19 and 4 at 3.29 Å) and 2 Mg at 3.19 Å"}, "shortest_distances_of_other_pairs_Å": {"Mg–Pd": 3.75}, "lowest_mixture_of_other_formulas": [{"formula": "Mg2In5", "space_group": "P4/mbm", "share_of_atoms": 0.5, "formation_energy_eV_per_atom": -0.096, "structure_is_by_analogy": true}, {"formula": "Pd3In7", "space_group": "Im-3m", "share_of_atoms": 0.476, "formation_energy_eV_per_atom": -0.458, "structure_is_from": "the Materials Project"}, {"formula": "In", "share_of_atoms": 0.024}], "energy_above_that_mixture_meV_per_atom": 57}, "notes_on_the_results": {"notes": ["No moments survive from a start with parallel spins."]}, "run_times": {"relaxation_and_ground_state": ["The learned potential PET-MAD, first guess at the structure, which DFT may not use (7 atoms): 11 s on 4 vCPUs (AMD EPYC).", "r²SCAN single point, 4 runs (7 atoms): from 8 s (192 k-points, light settings) to 15 s (576 k-points) on 4 vCPUs (AMD EPYC), summing to 43 s.", "r²SCAN relaxation (7 atoms, 256 k-points, 6 steps): 12 s on 4 vCPUs (AMD EPYC).", "r²SCAN single point with band energies (7 atoms, 294 k-points, bands at 138 k-points): 15 s on 4 vCPUs (AMD EPYC).", "Together these used 5.4 vCPU-minutes."]}}